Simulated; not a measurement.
{"formula": "LaAgSn2Se4", "space_group": "P2/m", "property": "band gap", "method": {"name": "HSE06, without phonons or spin–orbit coupling, but for the values that name the coupling", "program": "dft", "known_error": "In our tests on 80 compounds of Cu or Ag, HSE06 missed the measured gap by 0.35 eV on average, and was usually too narrow."}, "notes": ["The change that spin–orbit coupling makes to the gap is from HSE06 made self-consistent with it.", "Coordinates of k are in the reciprocal axes of the conventional cell."], "values": {"band_gap_eV": 1.06, "gap_type": "indirect", "valence_top_at": "zone-boundary point k = (0, 0.5, 0)", "conduction_bottom_at": "zone-boundary point k = (0, 0, 0.5)", "least_direct_gap_eV": 1.24, "least_direct_gap_at": "zone-boundary point k = (0, 0, 0.5)", "band_gap_with_spin_orbit_eV": 1.02, "least_direct_gap_with_spin_orbit_eV": 1.19}, "structure": {"cell": {"a": 7.057, "b": 4.257, "c": 7.547, "beta": 109.54}, "sites": [["Ag", "1a", 0, 0, 0], ["La", "1e", 0.5, 0.5, 0], ["Sn", "1f", 0, 0.5, 0.5], ["Sn", "1g", 0.5, 0, 0.5], ["Se", "2m", 0.2489, 0, 0.7517], ["Se", "2n", 0.2433, 0.5, 0.243]], "relaxed_in": "r²SCAN+rVV10", "starting_structure": "a calculated one from the Alexandria database"}, "ground_state": {"method": "r²SCAN+rVV10", "program": "dft", "energy_above_hull_meV_per_atom": 121, "band_gap_eV": 0.8, "band_gap_with_spin_orbit_eV": 0.77, "magnetic_order": "none"}, "run_times": {"this_property": ["HSE06 single point with band energies (8 atoms, 80 k-points, bands at 5 k-points): 27 s on 16 vCPUs (AMD EPYC).", "HSE06 single point, 2 runs (8 atoms): 11 s (16 k-points) and 22 s (80 k-points) on 16 vCPUs (AMD EPYC).", "HSE06+SOC single point (8 atoms, 16 k-points): 47 s on 16 vCPUs (AMD EPYC).", "Together these used 29 vCPU-minutes."]}}